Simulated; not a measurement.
{"formula": "Rb2(PF6)Cl", "space_group": "C2/m", "property": "spin–orbit splittings at the band edges", "method": {"name": "r²SCAN with spin–orbit coupling", "program": "dft", "known_error": "In our tests on 11 semiconductors with no atom heavier than tellurium, r²SCAN's split-off energies were typically 5% under the measured ones (in Carrier and Wei, arXiv:cond-mat/0403409), while its gaps are usually too narrow, and its spin splittings have had only one test against measurement (Sakano et al., arXiv:1205.3005)."}, "notes": ["The bands, and so the gap, were made self-consistent with spin–orbit coupling, with no atom moved.", "The crystal has an inversion, which with time reversal keeps every level twofold, so no band's spins are split.", "Coordinates of k are in the reciprocal axes of the conventional cell.", "The remaining notes are on the crystal's structure and ground state.", "The gap of a halide in r²SCAN is typically 25 to 35% too narrow, by our tests."], "structure": {"cell": {"a": 9.618, "b": 5.151, "c": 8.091, "beta": 110.48}, "sites": [["Rb", "4i", 0.2286, 0, 0.7021], ["P", "2a", 0, 0, 0], ["Cl", "2d", 0, 0.5, 0.5], ["F", "4i", 0.1085, 0, 0.2063], ["F", "8j", 0.1006, 0.2213, 0.9571]], "relaxed_in": "r²SCAN", "starting_structure": "a calculated one from the Alexandria database"}, "values": {"r²SCAN_gap_without_the_coupling_eV": 5.63, "r²SCAN_gap_with_the_coupling_eV": 5.62, "valence_top_at": "zone-boundary point k = (1, 0, 0)", "conduction_bottom_at": "Γ", "valence_spin_splitting_meV": 0, "valence_spin_splitting_coefficient_α_eV_Å": 0, "conduction_spin_splitting_meV": 0, "conduction_spin_splitting_coefficient_α_eV_Å": 0}, "ground_state": {"method": "r²SCAN", "program": "dft", "energy_above_hull_meV_per_atom": 24, "magnetic_order": "none"}, "notes_on_the_results": {"notes": ["Without the coupling, neither edge is a threefold level that lies clear of the other bands, so no split-off energy is given."]}, "run_times": {"this_property": ["r²SCAN+SOC single point with band energies (10 atoms, 64 k-points, with a search for the band edges over many further k-points): 16 s on 16 vCPUs (Intel Xeon)."]}}